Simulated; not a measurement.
{"formula": "C12H10CrO6", "space_group": "P2_1", "property": "band gap", "method": {"name": "HSE06, without phonons or spin–orbit coupling, but for the values that name the coupling", "program": "dft", "known_error": ""}, "notes": ["Coordinates of k are in the reciprocal axes of the conventional cell."], "values": {"band_gap_eV": 3.22, "gap_type": "indirect", "valence_top_at": "zone-boundary point k = (0.5, 0, −0.5)", "conduction_bottom_at": "zone-boundary point k = (0, 0, 0.5)", "least_direct_gap_eV": 3.25, "least_direct_gap_at": "zone-boundary point k = (0, 0, 0.5)", "band_gap_with_spin_orbit_eV": 3.22}, "structure": {"cell": {"a": 6.454, "b": 13.501, "c": 7.006, "beta": 104.11}, "sites": [["Cr", "2a", 0.2023, -0.0044, 0.0291], ["H", "2a", 0.0855, 0.8376, 0.5836], ["H", "2a", 0.0768, 0.7068, 0.5507], ["H", "2a", 0.1461, 0.7848, 0.3701], ["H", "2a", 0.2596, 0.1387, 0.7254], ["H", "2a", 0.351, 0.9637, 0.6588], ["H", "2a", 0.3352, 0.4332, 0.5278], ["H", "2a", 0.3369, 0.2119, 0.3621], ["H", "2a", 0.3602, 0.2072, 0.0577], ["H", "2a", 0.4631, 0.6976, 0.41], ["H", "2a", 0.5221, 0.8558, 0.9412], ["C", "2a", 0.0432, 0.5518, 0.113], ["C", "2a", 0.0746, 0.8738, 0.9867], ["C", "2a", 0.1059, 0.0131, 0.2507], ["C", "2a", 0.1582, 0.7749, 0.5274], ["C", "2a", 0.3452, 0.0917, 0.8436], ["C", "2a", 0.3565, 0.4026, 0.6774], ["C", "2a", 0.3965, 0.9937, 0.806], ["C", "2a", 0.4038, 0.1318, 0.0353], ["C", "2a", 0.4496, 0.4701, 0.8403], ["C", "2a", 0.4936, 0.9332, 0.9647], ["C", "2a", 0.494, 0.6994, 0.5698], ["C", "2a", 0.5082, 0.0717, 0.194], ["O", "2a", 0.0106, 0.2979, 0.0457], ["O", "2a", 0.0446, 0.0267, 0.3912], ["O", "2a", 0.193, 0.5916, 0.2049], ["O", "2a", 0.3033, 0.3181, 0.7043], ["O", "2a", 0.3782, 0.7726, 0.6344], ["O", "2a", 0.4336, 0.6015, 0.6182]], "relaxed_in": "r²SCAN+rVV10", "starting_structure": "a measured one from the Crystallography Open Database"}, "ground_state": {"method": "r²SCAN+rVV10", "program": "dft", "energy_above_hull_meV_per_atom": 366, "band_gap_eV": 2.34, "magnetic_order": "none"}, "notes_on_the_results": {"notes": ["Spin–orbit coupling doesn't change the gap in r²SCAN on this structure, and so is taken not to change HSE06's.", "The remaining notes are on the crystal's structure and ground state.", "Its volume ends 9% smaller than in the measured structure from which it began. The calculation leaves out thermal and zero-point expansion."]}, "run_times": {"this_property": ["HSE06 single point with band energies (58 atoms, 18 k-points, bands at 7 k-points): 67 s on 32 vCPUs (AMD EPYC).", "r²SCAN single point, 2 runs (58 atoms): 6 s (18 k-points) and 13 s (72 k-points) on 16 vCPUs (AMD EPYC).", "r²SCAN single point with band energies, 2 runs (58 atoms, 18 k-points): 23 s (bands at 50 k-points) and 24 s (bands at 94 k-points) on 16 vCPUs (AMD EPYC).", "r²SCAN+SOC single point with band energies (58 atoms, 18 k-points, with a search for the band edges over many further k-points): 2.0 min on 16 vCPUs (AMD EPYC).", "Together these used 86 vCPU-minutes.", "Of these, the runs added for a study of the band edges with spin–orbit coupling (methods run: r²SCAN, r²SCAN+SOC) used 50 vCPU-minutes.", "A calculation may also rest on runs that weren't added for it."]}}